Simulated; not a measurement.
{"formula": "NaBaRu2O8", "space_group": "C2/m", "property": "relaxed structure and formation energy", "method": {"name": "r²SCAN", "program": "dft", "known_error": "On oxides and halides in our tests, it missed measured formation enthalpies by 0.07 eV per atom and volumes by 1% on average. Its competing phases and elements may have used any of our builds. Put on one zero, their energies agreed within 0.13 meV per atom in nine of ten, but about one magnetic run in fifty ended in another state."}, "notes": ["A learned potential took the relaxation's first steps, and DFT finished it. No distortion of lower symmetry was looked for, except any that an order of spins or orbitals brings, so the crystal may be unstable against one.", "The hull is built from a list of measured and predicted phases of these elements, in the same method. Most of those were relaxed by a learned potential and then loosely by DFT, which in a few left the potential's cell as it was.", "In our tests the cohesive energies of 22 transition metals missed by 0.4 eV per atom on average, and a compound carries its elements' errors in proportion.", "The states at the Fermi level are averaged over about 0.1 eV.", "A label such as O1 counts that element's sites, in the structure's order.", "The formation energy is relative to bcc Na, bcc Ba, hcp Ru and O₂ molecules.", "Our list of phases has no other structure of this formula, so none was compared.", "Without a U, r²SCAN can turn an insulating oxide or halide with moments into a metal.", "The calculation leaves out spin–orbit coupling, which is strong on Ru, and can change or remove the moments, and with them the order and any gap.", "r²SCAN can give a metal moments that are too large, or that the real one lacks, and can choose the wrong order."], "caution": "Some of these results are doubtful; see the notes after them.", "values": {"formation_energy_eV_per_atom": -1.439, "energy_above_hull_meV_per_atom": 73, "cohesive_energy_eV_per_atom": 4.64, "band_gap_eV": 0.0, "states_at_fermi_level_per_eV_per_atom": 0.38, "unenhanced_sommerfeld_coefficient_mJ_per_K2_per_mol_of_atoms": 0.9, "density_g_per_cm3": 4.15, "volume_Å3_per_atom": 16.37, "magnetic_order": "antiferromagnetic", "kind_of_order_is_decided_in_this_method": false, "net_moment_μB_per_formula_unit": 0.0, "dimensions_of_bonding": 3, "is_polar": false, "nearest_neighbours_Å": {"Ru–O": 1.74, "Na–O": 2.31, "Ba–O": 2.78}, "neighbours": {"Na": "6 O (2 at 2.31 and 4 at 2.50 Å) [NaO₆ octahedron, angles 68 to 112°]", "Ba": "10 O at 2.78 to 3.06 Å", "Ru": "4 O (2 at 1.74 and 2 at 1.75 Å) [RuO₄ tetrahedron, angles 105 to 113°]", "O1": "1 Ru at 1.75 Å, 1 Na at 2.31 Å and 1 Ba at 3.06 Å", "O2": "1 Ru at 1.75 Å and 2 Ba at 2.86 and 2.94 Å", "O3": "1 Ru at 1.74 Å, 1 Na at 2.50 Å and 1 Ba at 2.78 Å"}, "shortest_distances_of_other_pairs_Å": {"Na–Ru": 3.08, "Ba–Ru": 3.68}, "lowest_mixture_of_other_formulas": [{"formula": "BaRu2O6", "space_group": "P-31m", "share_of_atoms": 0.477, "formation_energy_eV_per_atom": -1.666, "structure_is_by_analogy": true}, {"formula": "Na2RuO4", "space_group": "P2_1/c", "share_of_atoms": 0.265, "formation_energy_eV_per_atom": -1.469, "structure_is_from": "the Materials Project"}, {"formula": "NaBa4Ru3O12", "space_group": "P6_3mc", "share_of_atoms": 0.151, "formation_energy_eV_per_atom": -2.14, "structure_is_from": "the Materials Project"}, {"formula": "O2", "space_group": "C2/m", "share_of_atoms": 0.106, "formation_energy_eV_per_atom": -0.028, "structure_is_from": "the Materials Project"}], "energy_above_that_mixture_meV_per_atom": 73}, "structure": {"cell": {"a": 10.774, "b": 7.519, "c": 5.149, "beta": 109.67}, "sites": [["Na", "2a", 0, 0, 0], ["Ba", "2d", 0, 0.5, 0.5], ["Ru", "4i", 0.2012, 0, 0.6949], ["O", "4i", 0.2005, 0, 0.3546], ["O", "4i", 0.3676, 0, 0.8979], ["O", "8j", 0.1168, 0.1857, 0.7524]], "relaxed_in": "r²SCAN", "before_relaxation": {"source": "a calculated one from the Alexandria database", "space_group": "C2/m", "cell": {"a": 10.924, "b": 7.602, "c": 5.327, "beta": 109.45}, "sites": [["Na", "2a", 0, 0, 0], ["Ba", "2d", 0, 0.5, 0.5], ["Ru", "4i", 0.2005, 0, 0.6908], ["O", "4i", 0.1988, 0, 0.3562], ["O", "4i", 0.3673, 0, 0.886], ["O", "8j", 0.1161, 0.1862, 0.75]]}}, "notes_on_the_results": {"notes": ["Through its 6 O, Na shares edges with 2 Ru, and corners with 6 Ba and 2 Ru. Through its 10 O, Ba shares edges with 2 Ba and 2 Ru, and corners with 6 Na and 6 Ru. Through its 4 O, Ru shares edges with 1 Na and 1 Ba, and corners with 1 Na and 3 Ba.", "The magnetic order is undecided, since the lowest states are too close to rank with confidence.", "Any gap is under 0.05 eV. Its Fermi level lies about 0.2 eV below a gap of about 0.5 eV, with 2 holes between them for every 24 atoms."]}, "run_times": {"relaxation_and_ground_state": ["The learned potential PET-MAD, first guess at the structure, which DFT may not use (12 atoms): 14 s on 4 vCPUs (Intel Xeon).", "r²SCAN single point, 6 runs (12 atoms): from 11 s (96 k-points, light settings) to 44 s (96 k-points, spin-polarised, light settings) on 4 vCPUs (Intel Xeon), summing to 2.5 min.", "r²SCAN single point, 13 runs (spin-polarised): from 5 s (24 atoms, 48 k-points, light settings) to 60 s (24 atoms, 245 k-points) on 16 vCPUs, summing to 3.8 min.", "r²SCAN relaxation (12 atoms, 216 k-points, spin-polarised, 7 steps): 11 s on 16 vCPUs (AMD EPYC).", "r²SCAN single point with band energies (24 atoms, 245 k-points, bands at 196 k-points, spin-polarised): 87 s on 16 vCPUs (Intel Xeon).", "Together these used 98 vCPU-minutes."]}}